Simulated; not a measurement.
{"formula": "Hf4Ru3Cu", "space_group": "Pmmm", "property": "electric field gradients and quadrupole couplings", "method": {"name": "r²SCAN", "program": "dft", "known_error": "In our tests on 74 crystals, 83 quadrupole couplings of various elements lay typically 10% from the measured ones, and within 25% four times in five, though small ones can be far off."}, "notes": ["The gradients are for atoms at rest. Vzz is the tensor's principal value of largest size. A coupling is the size of eQVzz/h, for the isotope's tabulated quadrupole moment Q (Stone, IAEA, INDC(NDS)-0833, 2021). A site's number counts its element's sites in the structure's order.", "Spin–orbit coupling is left out, which can move the gradients at and beside Hf. In our tests it moved some heavy elements' by next to nothing, and Bi's in Bi₂Se₃ by over half."], "caution": "Some of these results are doubtful; see the notes after them.", "structure": {"cell": {"a": 3.21, "b": 4.573, "c": 9.183}, "sites": [["Hf", "1a", 0, 0, 0], ["Hf", "1c", 0, 0, 0.5], ["Hf", "2r", 0, 0.5, 0.2497], ["Ru", "1f", 0.5, 0.5, 0], ["Ru", "2s", 0.5, 0, 0.2494], ["Cu", "1h", 0.5, 0.5, 0.5]], "relaxed_in": "r²SCAN", "starting_structure": "a calculated one from the Alexandria database"}, "values": {"sites": {"Hf1": {"Vzz_1e21_V_per_m2": -1.21, "asymmetry": 0.66, "isotope": "177Hf", "quadrupole_coupling_size_MHz": 98.5, "highest_NQR_line_MHz": 20.1}, "Hf2": {"Vzz_1e21_V_per_m2": 15.3, "asymmetry": 0.96, "isotope": "177Hf", "quadrupole_coupling_size_MHz": 1246, "highest_NQR_line_MHz": 241}, "Hf3": {"Vzz_1e21_V_per_m2": -6.8, "asymmetry": 0.88, "isotope": "177Hf", "quadrupole_coupling_size_MHz": 554, "highest_NQR_line_MHz": 109}, "Ru1": {"Vzz_1e21_V_per_m2": 1.11, "asymmetry": 0.55, "isotope": "101Ru", "quadrupole_coupling_size_MHz": 12.3, "highest_NQR_line_MHz": 3.51}, "Ru2": {"Vzz_1e21_V_per_m2": 1.25, "asymmetry": 0.26, "isotope": "101Ru", "quadrupole_coupling_size_MHz": 13.9, "highest_NQR_line_MHz": 4.11}, "Cu": {"Vzz_1e21_V_per_m2": -0.86, "asymmetry": 0.11, "Vzz_axis": "along a", "isotope": "63Cu", "quadrupole_coupling_size_MHz": 4.57, "highest_NQR_line_MHz": 2.29}}}, "ground_state": {"method": "r²SCAN", "program": "dft", "energy_above_hull_meV_per_atom": 38, "magnetic_order": "none"}, "notes_on_the_results": {"notes": ["By Löwdin's projections, Cu's d orbitals hold 9.65 electrons, and dxy + dx²−y² − (dxz + dyz)/2 − dz² is +0.01, with z along the axis of Vzz. These counts move charge from anions to cations, so they compare only between sites with like neighbours, and to about 0.03 electron. A positive imbalance makes Vzz more positive, but uneven p orbitals, which aren't counted, often outweigh it.", "At Hf1, Hf2, Hf3, Ru1 and Ru2, a coarser mesh of k-points may change the gradient by up to a quarter, or by 0.04 × 10²¹ V/m² where it is small.", "Where the asymmetry is near 1, Vzz's sign and axis say little."]}, "run_times": {"this_property": ["r²SCAN single point with electric field gradients, 2 runs (8 atoms): 22 s (1,400 k-points) and 35 s (2,940 k-points) on 16 vCPUs (AMD EPYC).", "r²SCAN single point (8 atoms, 640 k-points): 52 s on 4 vCPUs (AMD EPYC).", "Together these used 19 vCPU-minutes."]}}